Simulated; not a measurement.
{"material": "amorphous SiO₂/largely crystalline HfO₂ with an oxide layer of 75% La and 25% B", "family": "dipole layers between amorphous silica and largely crystalline hafnia", "design": {"dopant": "B", "codopant": "La", "share": 75}, "added_cations_1e14_per_cm2": {"B": 1.81, "La": 5.44}, "method": "Learned potentials made this structure. NEP89 quenched the two films, and PET-MAD relaxed them, and then, with every mass set to 25 u, melted the middle of the stack at 5000 K, held it at 3200 K for 4.5 ps, cooled it to 1400 K in 9 ps and then to 100 K, and relaxed it. r²SCAN at 500 eV (PAW, Γ point, dipole correction) then relaxed it for up to 12 steps, towards 0.12 eV/Å. Atoms tagged 0 stayed where the potentials put them, and those tagged 2 moved as one body. The undoped stacks' and crystalline oxides' values were calculated beforehand in the DFT code, with the same PAW files. A threshold shift is the vacuum step of a blank, which is the same stack with a layer of HfO₂, less this stack's.", "check_against_measurements": "This method missed its check: for six elements, differences between mean shifts were 0.32 V off, where 0.25 was allowed and predicting no change gives 0.44. That supports a large change's direction, and not its size. The other quantities are unchecked.", "limits": "There is no silicon channel, gate metal or fixed charge, and the layer was put at the interface by hand. The potentials have no explicit long-range electrostatics. PET-MAD's energies favour large dipoles more than r²SCAN's do, so it probably exaggerates differences between layers. The slab's free faces can set its gap. The melt's height is fixed by an assumed volume for each oxide, which the added thickness mostly repeats.", "note": "This is one small glass. Its step scatters from glass to glass by 0.6 to 1.2 V, depending on the layer, so only the mean of many is a prediction. A state's shares are as the DFT code divides it among the atoms, and another division would give other shares.", "zero_of_the_shifts": "The blank only adds HfO₂ to HfO₂, which should shift nothing, yet its vacuum step lies 0.26 ± 0.05 V from that of the stack with no layer, for an unknown cause. So the zero of these shifts is unsure by about that much, and those from the blank were mostly more negative than the measured ones.", "threshold_shift_of_all_cells_V": {"mean": -0.609, "standard_error": 0.068, "cells": 127, "mean_from_the_stack_with_no_layer": -0.345}, "r2SCAN": {"vacuum_step_hafnia_less_silica_eV": -0.721, "slab_gap_eV": 4.281, "highest_filled_state_shares": {"O": 0.95, "Si": 0.0, "Hf": 0.05, "La": 0.0, "B": 0.0}, "lowest_empty_state_shares": {"O": 0.42, "Si": 0.01, "Hf": 0.21, "La": 0.35, "B": 0.0}, "threshold_shift_V": -1.14, "largest_force_left_eV_per_angstrom": 0.109, "dopants": {"B": {"effective_coordination_number": 2.94, "oxygen_bond_angstrom": 1.37, "share_of_its_oxygens_on_Si": 0.4, "share_of_its_oxygens_on_Hf": 0.0}, "La": {"effective_coordination_number": 5.71, "oxygen_bond_angstrom": 2.452, "share_of_its_oxygens_on_Si": 0.32, "share_of_its_oxygens_on_Hf": 0.74}}, "Si_O_Si_bridges": 43, "oxygens_on_one_Si": 10, "O_O_bonds": 0}, "structure_from_the_learned_potentials": {"cell_angstrom": [10.5, 10.5, 29.0], "elements": "O O O O Si O Si O O O O O Si O O Si Si Si O Si Si O O O Si O Si O O Si O O O Si O O O O O Si Si O O Si O O O O O Si Si O O O O O O Si Si O Si O O O Si Si O O Si O O Si O Hf Hf O O O O O O O O O O O O Hf O O Hf Hf O O O Hf Hf O O Hf O Hf Hf O Hf Hf Hf Hf O O Hf O Hf O O O O O O O O O O Hf O O O O Hf Hf Hf Hf O O O O Hf O Hf O O Hf O O La O La O O La O B O La La La O B O O O O O O", "tags": "01001111001000010100011011110001001000001110110010001011111100011010110121211222221112211222122211121112112111222212111121112122211212222221211111111111111111111111", "positions_angstrom": [[7.958, 3.794, 7.548], [6.242, 8.791, 9.977], [5.118, 6.359, 5.248], [9.864, 5.05, 5.998], [2.871, 9.715, 9.476], [3.238, 3.611, 9.293], [3.993, 3.021, 10.634], [4.977, 1.71, 10.332], [9.252, 0.925, 7.7], [0.346, 1.408, 5.567], [3.088, 2.676, 11.885], [6.62, 9.999, 7.562], [1.799, 3.466, 8.511], [5.679, 4.941, 7.337], [5.818, 0.955, 5.389], [2.149, 5.778, 13.521], [1.825, 1.175, 6.244], [6.262, 8.793, 11.628], [1.164, 7.209, 6.455], [4.845, 2.131, 5.94], [5.746, 4.946, 5.704], [6.742, 3.303, 9.534], [7.051, 2.43, 11.784], [1.703, 10.051, 6.25], [0.785, 1.442, 10.485], [4.925, 9.525, 12.21], [7.764, 6.55, 11.87], [7.681, 4.905, 11.661], [5.318, 7.782, 7.578], [0.31, 5.913, 7.029], [3.46, 8.271, 5.903], [0.522, 1.794, 12.054], [8.858, 8.914, 8.729], [5.643, 9.071, 8.511], [2.787, 8.658, 10.732], [2.117, 8.838, 8.329], [7.311, 4.863, 5.24], [4.976, 3.59, 5.188], [1.847, 2.175, 7.532], [2.095, 8.552, 6.73], [9.518, 7.544, 9.355], [10.074, 0.425, 10.062], [7.536, 0.709, 9.735], [9.296, 1.217, 6.07], [8.421, 6.802, 13.32], [1.882, 6.6, 12.146], [4.357, 10.012, 8.829], [9.771, 6.56, 8.055], [8.533, 6.948, 10.493], [6.4, 3.652, 8.021], [5.002, 7.804, 5.978], [8.697, 2.614, 5.494], [1.053, 4.548, 13.635], [8.28, 0.032, 5.521], [0.392, 7.745, 10.209], [6.26, 7.159, 11.898], [4.284, 3.327, 15.021], [8.892, 0.063, 9.022], [6.591, 1.863, 10.292], [1.239, 3.675, 16.291], [6.719, 10.214, 5.925], [3.318, 1.574, 5.666], [5.481, 2.404, 7.45], [0.775, 2.896, 9.686], [1.479, 7.958, 11.375], [8.514, 4.124, 6.052], [2.131, 0.581, 9.988], [6.064, 8.851, 5.3], [6.392, 3.951, 11.926], [5.024, 4.216, 11.138], [1.253, 4.799, 7.762], [4.915, 4.675, 14.366], [6.274, 2.406, 21.988], [4.202, 9.194, 19.566], [7.738, 2.403, 23.381], [9.11, 1.918, 14.623], [4.706, 2.687, 18.022], [1.02, 5.906, 21.991], [1.021, 9.41, 21.988], [1.023, 2.409, 21.998], [8.996, 9.419, 21.79], [3.784, 7.66, 23.747], [0.707, 9.548, 18.189], [9.743, 2.45, 17.748], [8.937, 10.333, 16.314], [6.591, 4.152, 23.81], [3.748, 9.42, 21.792], [8.233, 1.838, 16.386], [7.742, 0.952, 18.45], [3.783, 4.158, 23.758], [5.16, 7.654, 22.282], [7.743, 5.903, 23.38], [5.597, 5.819, 15.266], [1.346, 7.659, 23.8], [8.999, 2.407, 21.799], [5.154, 0.656, 22.28], [6.109, 4.31, 18.136], [7.442, 5.733, 17.417], [8.243, 8.533, 18.688], [10.405, 0.659, 22.283], [9.06, 4.674, 15.096], [3.692, 6.032, 19.619], [4.91, 1.849, 16.255], [6.596, 7.654, 23.806], [0.916, 3.73, 18.307], [7.246, 9.606, 17.321], [7.743, 9.408, 23.377], [3.614, 2.528, 19.697], [3.203, 0.986, 15.83], [4.938, 4.221, 20.101], [2.493, 5.906, 23.377], [6.27, 9.405, 21.992], [2.491, 2.407, 23.385], [9.03, 4.158, 23.754], [10.178, 3.901, 19.997], [1.339, 0.656, 23.809], [7.545, 3.865, 19.419], [2.456, 4.44, 19.424], [4.689, 5.779, 17.932], [6.475, 0.653, 15.997], [9.03, 0.656, 23.755], [10.391, 7.614, 20.216], [4.51, 0.696, 20.076], [9.841, 9.356, 19.535], [6.588, 0.656, 23.806], [2.006, 1.969, 18.664], [3.781, 0.659, 23.754], [1.342, 4.16, 23.812], [10.408, 7.659, 22.278], [8.804, 2.281, 19.633], [7.776, 6.276, 15.513], [10.407, 4.156, 22.286], [0.84, 8.913, 12.575], [8.998, 5.909, 21.794], [9.035, 7.66, 23.747], [3.75, 5.904, 21.794], [2.492, 9.411, 23.375], [3.748, 2.411, 21.8], [5.155, 4.152, 22.285], [2.826, 10.195, 13.106], [6.272, 5.902, 21.995], [0.308, 5.479, 15.751], [5.244, 9.335, 17.868], [5.13, 7.587, 20.22], [8.906, 6.028, 19.312], [0.832, 10.359, 14.418], [4.377, 7.642, 16.281], [2.992, 7.803, 18.82], [6.976, 8.193, 15.858], [9.018, 9.16, 14.157], [4.139, 8.611, 14.292], [4.011, 9.394, 13.224], [3.685, 5.26, 13.488], [1.005, 0.629, 16.813], [2.256, 2.225, 13.86], [9.409, 3.399, 13.068], [10.093, 0.761, 20.196], [1.526, 9.807, 13.41], [7.582, 9.4, 12.322], [6.704, 3.192, 16.523], [0.147, 5.556, 17.751], [9.555, 7.189, 15.683], [1.911, 6.546, 14.942], [6.176, 4.117, 13.508]]}, "structure_after_r2SCAN": {"cell_angstrom": [10.5, 10.5, 29.0], "elements": "O O O O Si O Si O O O O O Si O O Si Si Si O Si Si O O O Si O Si O O Si O O O Si O O O O O Si Si O O Si O O O O O Si Si O O O O O O Si Si O Si O O O Si Si O O Si O O Si O Hf Hf O O O O O O O O O O O O Hf O O Hf Hf O O O Hf Hf O O Hf O Hf Hf O Hf Hf Hf Hf O O Hf O Hf O O O O O O O O O O Hf O O O O Hf Hf Hf Hf O O O O Hf O Hf O O Hf O O La O La O O La O B O La La La O B O O O O O O", "tags": "01001111001000010100011011110001001000001110110010001011111100011010110121211222221112211222122211121112112111222212111121112122211212222221211111111111111111111111", "positions_angstrom": [[7.958, 3.794, 7.548], [6.249, 8.754, 9.95], [5.118, 6.359, 5.248], [9.864, 5.05, 5.998], [2.884, 9.694, 9.479], [3.244, 3.608, 9.254], [3.976, 2.987, 10.596], [4.957, 1.675, 10.277], [9.252, 0.925, 7.7], [0.346, 1.408, 5.567], [3.051, 2.64, 11.816], [6.62, 9.999, 7.562], [1.799, 3.466, 8.511], [5.679, 4.941, 7.337], [5.818, 0.955, 5.389], [2.18, 5.662, 13.403], [1.825, 1.175, 6.244], [6.269, 8.728, 11.595], [1.164, 7.209, 6.455], [4.845, 2.131, 5.94], [5.746, 4.946, 5.704], [6.752, 3.259, 9.518], [7.037, 2.363, 11.729], [1.703, 10.051, 6.25], [0.807, 1.416, 10.465], [4.96, 9.497, 12.175], [7.755, 6.48, 11.783], [7.696, 4.85, 11.49], [5.318, 7.782, 7.578], [0.31, 5.913, 7.029], [3.46, 8.271, 5.903], [0.524, 1.724, 12.028], [8.858, 8.914, 8.729], [5.643, 9.071, 8.511], [2.826, 8.598, 10.696], [2.117, 8.838, 8.329], [7.311, 4.863, 5.24], [4.976, 3.59, 5.188], [1.847, 2.175, 7.532], [2.095, 8.552, 6.73], [9.524, 7.544, 9.338], [10.091, 0.404, 10.037], [7.534, 0.664, 9.71], [9.296, 1.217, 6.07], [8.416, 6.675, 13.229], [1.936, 6.49, 12.028], [4.357, 10.012, 8.829], [9.771, 6.56, 8.055], [8.526, 6.942, 10.439], [6.4, 3.652, 8.021], [5.002, 7.804, 5.978], [8.697, 2.614, 5.494], [1.04, 4.479, 13.496], [8.28, 0.032, 5.521], [0.416, 7.702, 10.16], [6.25, 7.091, 11.834], [4.362, 3.127, 14.828], [8.9, 0.05, 9.016], [6.566, 1.802, 10.247], [1.259, 3.386, 16.041], [6.719, 10.214, 5.925], [3.318, 1.574, 5.666], [5.481, 2.404, 7.45], [0.78, 2.876, 9.678], [1.521, 7.87, 11.313], [8.514, 4.124, 6.052], [2.141, 0.554, 9.973], [6.064, 8.851, 5.3], [6.413, 3.91, 11.792], [5.017, 4.18, 11.065], [1.253, 4.799, 7.762], [4.942, 4.522, 14.234], [6.283, 2.109, 21.758], [4.185, 8.909, 19.363], [7.748, 2.107, 23.15], [9.01, 1.635, 14.378], [4.761, 2.398, 17.814], [1.03, 5.61, 21.761], [1.031, 9.114, 21.758], [1.033, 2.113, 21.767], [9.006, 9.123, 21.56], [3.794, 7.363, 23.517], [0.775, 9.205, 18.008], [9.772, 2.169, 17.536], [8.989, 10.112, 16.208], [6.6, 3.855, 23.58], [3.757, 9.124, 21.561], [8.252, 1.594, 16.186], [7.714, 0.702, 18.275], [3.793, 3.861, 23.527], [5.17, 7.358, 22.051], [7.753, 5.606, 23.149], [5.597, 5.648, 15.167], [1.356, 7.362, 23.57], [9.009, 2.11, 21.568], [5.164, 0.36, 22.05], [6.136, 4.048, 17.929], [7.447, 5.502, 17.248], [8.257, 8.259, 18.491], [10.414, 0.363, 22.052], [9.074, 4.464, 14.937], [3.704, 5.745, 19.392], [4.972, 1.612, 16.036], [6.606, 7.358, 23.576], [0.949, 3.445, 18.091], [7.244, 9.369, 17.176], [7.753, 9.111, 23.146], [3.654, 2.248, 19.471], [3.245, 0.792, 15.672], [4.961, 3.946, 19.875], [2.503, 5.61, 23.146], [6.28, 9.109, 21.761], [2.501, 2.111, 23.155], [9.04, 3.862, 23.524], [10.214, 3.605, 19.773], [1.349, 0.36, 23.579], [7.579, 3.596, 19.203], [2.484, 4.148, 19.2], [4.674, 5.472, 17.705], [6.522, 0.396, 15.799], [9.04, 0.359, 23.525], [10.422, 7.322, 19.996], [4.532, 0.408, 19.855], [9.871, 9.057, 19.321], [6.597, 0.36, 23.576], [2.037, 1.688, 18.463], [3.791, 0.363, 23.523], [1.352, 3.864, 23.582], [10.418, 7.362, 22.048], [8.818, 2.0, 19.426], [7.801, 6.098, 15.36], [10.417, 3.859, 22.056], [0.874, 8.795, 12.518], [9.007, 5.612, 21.564], [9.045, 7.364, 23.517], [3.76, 5.607, 21.564], [2.502, 9.114, 23.145], [3.758, 2.115, 21.569], [5.165, 3.856, 22.055], [2.829, 10.135, 12.997], [6.281, 5.606, 21.765], [0.333, 5.28, 15.572], [5.245, 9.066, 17.674], [5.126, 7.302, 19.988], [8.952, 5.733, 19.1], [0.84, 10.279, 14.31], [4.303, 7.406, 16.118], [3.021, 7.51, 18.562], [7.051, 8.009, 15.663], [9.033, 9.042, 14.065], [4.038, 8.436, 14.125], [3.983, 9.301, 13.122], [3.702, 5.111, 13.378], [1.033, 0.355, 16.699], [2.233, 2.158, 13.847], [9.358, 3.239, 12.941], [10.106, 0.468, 19.96], [1.545, 9.726, 13.315], [7.608, 9.314, 12.248], [6.74, 2.958, 16.307], [0.22, 5.274, 17.566], [9.604, 6.95, 15.573], [1.97, 6.396, 14.848], [6.249, 4.095, 13.376]]}, "run_times": ["melt and quench of 2 cells with the learned potential PET-MAD, 64 runs (164 atoms): 2,073 to 5,187 s each on 4 vCPUs (AMD EPYC, Intel Xeon).", "r²SCAN relaxation, 127 runs (164 atoms): 141 to 1,256 s each on 16 vCPUs (AMD EPYC, Intel Xeon).", "HSE06 single point, 4 runs (164 atoms): 614 to 1,033 s each on 16 vCPUs (Intel Xeon)."]}